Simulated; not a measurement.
{"material": "Fe(110) on CaCO₃(10−14) (calcite structure)", "family": "metal films on oxides and halides", "design": {"metal": "Fe(110)", "substrate": "CaCO3(10-14)"}, "interface": "Fe(110) on CaCO₃(10−14) (calcite structure)", "metal_structure": "bcc", "model": "A clean film on a clean face, at 0 K. It is strained to a common cell with at least six of its atoms to a layer, and never to a smaller one or a multiple of that, even where the two lattices match, so it usually meets the face at many different sites. The work of adhesion is the work to part them, or twice the metal's surface energy if that is less. The contact angle follows from it by the Young–Dupré equation.", "method": "r²SCAN+rVV10 with PAW at 450 eV, in the DFT code. The learned potential PET-MAD searched for the face's reconstruction and the film's placing, and DFT relaxed the lowest that it found, with the ceramic's lower half held and the film's outer layers rigid. There is no dipole correction. Each material's crystal and surface energy, and an insulator's band edges, were calculated once beforehand, and aren't among this design's timed runs.", "check_against_measurements": {"summary": "The work of adhesion was compared with published wetting, mostly read at second hand (Harding 1970, Ogino 1973, Li 1992, Gladkikh 2015, and others). Nearly all is of liquid drops, whose works were divided by 0.78, the median ratio of the liquids' measured tensions to the calculated surface energies. On 46 pairs, changes were 0.73 J/m² off, against 0.84 for predicting none, but changes of substrate alone were no better than predicting none, and Fe, Co and Ni on silica came out about 1 J/m² too low. So the least change is supported only for a change of metal. A single contact angle, fitted to all pairs, does better, at 0.60. Pairs that reacted in the laboratory were left out, though some are allowed here, such as Ti on MgO. The angle was not scored, and the height and the barrier are unchecked. Three pairs that were found later, on Y₂O₃ and BaTiO₃, were missed by 0.4 to 0.6 J/m², and leave those figures nearly as they are. Only 16 of the listed crystals were compared, so the rest are unchecked, as are films of Sb, Bi and compounds.", "properties": {"work of adhesion": {"bar": "missed, with an error in a change of 0.73 J/m² where at most 0.45 was allowed, and 73% of signs right where 80% were needed", "least_change_taken_as_resolved": "0.8 J/m²"}}, "failed": {"a work of adhesion's change between two substrates": "an error in a change of 0.68 J/m², against a bar of 0.45 and 0.60 for predicting no change"}}, "warnings": ["PET-MAD has no spin and distorts iron films, so this placing is little better than random. A defect left in the film can lower the work by about 0.25 J/m².", "The pair was screened for reactions by a potential with no spin, which can miss this metal's."], "work_of_adhesion_J_per_m2": 0.81, "work_to_part_J_per_m2": 0.81, "work_to_part_before_sides_relax_J_per_m2": 1.01, "work_to_part_by_PET_MAD_J_per_m2": 1.0, "given_back_as_sides_relax_J_per_m2": {"film": 0.11, "ceramic": 0.09}, "contact_angle_degrees": 136, "metal_surface_energy_J_per_m2": 2.84, "ceramic_surface_energy_mean_of_both_faces_J_per_m2": 0.64, "first_layer_above_highest_ceramic_atom_angstrom": 2.21, "first_layer_to_nearest_ceramic_atom": {"Fe–O": {"least_angstrom": 2.06, "mean_angstrom": 2.91, "film_atoms": 14, "film_atoms_near_the_least": 4, "near_means_within_angstrom": 0.35}, "Fe–Ca": {"least_angstrom": 3.19, "mean_angstrom": 3.49, "film_atoms": 14, "film_atoms_near_the_least": 8, "near_means_within_angstrom": 0.35}, "Fe–C": {"least_angstrom": 2.87, "mean_angstrom": 3.56, "film_atoms": 14, "film_atoms_near_the_least": 4, "near_means_within_angstrom": 0.35}}, "in_the_top_angstrom_of_a_cell_of_the_bare_face": "4 O, 2 C and 2 Ca", "area_angstrom2": 80.3, "film_principal_strains": [0.0167, -0.0212], "angle_as_laid_between_film_shortest_in_plane_bond_and_face_shortest_repeat_degrees": 28.2, "k_mesh": [3, 3, 1], "electron_barrier_with_HSE06_edges_eV": 3.45, "ceramic_HSE06_gap_on_its_mesh_eV": 7.19, "barrier_range_over_the_middle_atoms_eV": 0.14, "barrier_definition": "The bulk's HSE06 conduction edge, lined up on the electrostatic potential at the slab's middle atoms, less the slab's r²SCAN+rVV10 Fermi level. The range is the span of those atoms' line-ups. That span is between single sites of a thin, relaxed slab, and isn't the mean's error. In 173 test designs the innermost atoms alone moved the mean by at most about 0.25 eV.", "bulk_HSE06_and_r2SCAN_edges_seconds_on_16_CPUs": 52, "crystals": ["CaCO₃ is indexed in R-3c, with a = 4.994 Å, c = 16.799 Å, as DFT relaxed it. It started from the Crystallography Open Database's entry 9000965, which PET-MAD relaxed first."], "structure_relaxed_by_PET_MAD": {"cell_angstrom": [[-9.463, 0.0, 0.0], [-4.192, -8.483, 0.0], [0.0, 0.0, 26.193]], "elements": ["O", "O", "O", "O", "Ca", "Ca", "C", "C", "C", "C", "O", "O", "Ca", "Ca", "O", "O", "O", "O", "O", "O", "O", "O", "O", "O", "Ca", "Ca", "C", "C", "C", "C", "O", "O", "Ca", "Ca", "O", "O", "O", "O", "O", "O", "O", "O", "O", "O", "Ca", "Ca", "C", "C", "C", "C", "O", "O", "Ca", "Ca", "O", "O", "O", "O", "O", "O", "Fe", "Fe", "Fe", "Fe", "Fe", "Fe", "Fe", "Fe", "Fe", "Fe", "Fe", "Fe", "Fe", "Fe", "Fe", "Fe", "Fe", "Fe", "Fe", "Fe", "Fe", "Fe", "Fe", "Fe", "Fe", "Fe", "Fe", "Fe", "Fe", "Fe", "Fe", "Fe", "Fe", "Fe", "Fe", "Fe", "Fe", "Fe", "Fe", "Fe", "Fe", "Fe", "Fe", "Fe", "Fe", "Fe", "Fe", "Fe", "Fe", "Fe", "Fe", "Fe", "Fe", "Fe", "Fe", "Fe"], "positions_angstrom": [[-9.842, -8.112, 5.501], [-3.015, -3.87, 5.501], [-5.586, -7.35, 5.5], [-8.222, -3.108, 5.5], [-5.049, -3.153, 6.257], [-11.877, -7.395, 6.257], [-7.999, -2.065, 6.18], [-5.363, -6.307, 6.18], [-8.808, -8.376, 6.18], [-11.444, -4.134, 6.18], [-8.759, -1.017, 6.097], [-6.123, -5.259, 6.097], [-1.65, -1.008, 6.256], [-8.478, -5.25, 6.256], [-4.014, -1.039, 6.095], [-10.842, -5.281, 6.095], [-6.969, -2.014, 6.98], [-4.334, -6.256, 6.98], [-8.304, -7.477, 6.979], [-10.939, -3.235, 6.979], [-1.645, -0.264, 8.45], [-8.472, -4.506, 8.45], [-11.208, -7.721, 8.451], [-4.381, -3.479, 8.451], [-7.845, -7.813, 9.227], [-10.48, -3.572, 9.227], [-4.042, -2.511, 9.227], [-10.869, -6.753, 9.227], [-0.628, -0.39, 9.227], [-7.456, -4.632, 9.227], [-4.721, -1.419, 9.227], [-11.548, -5.661, 9.227], [-7.066, -1.451, 9.227], [-4.431, -5.692, 9.227], [-6.777, -5.724, 9.227], [-9.412, -1.483, 9.227], [-9.877, -6.903, 10.036], [-3.04, -2.636, 10.028], [-7.126, -3.68, 10.034], [-4.497, -7.921, 10.034], [-7.062, -1.098, 11.612], [-4.572, -4.891, 11.543], [-7.478, -8.094, 11.537], [-9.769, -4.049, 11.395], [-6.621, -4.042, 12.345], [-13.291, -8.404, 12.242], [-7.005, -7.28, 12.392], [-9.6, -3.074, 12.205], [-6.157, -0.98, 12.508], [-3.492, -5.105, 12.192], [-7.682, -6.219, 12.732], [-10.238, -1.978, 12.056], [-3.071, -1.898, 12.276], [-10.035, -6.19, 12.263], [-5.391, -2.01, 12.77], [-12.391, -6.256, 12.165], [-5.846, -7.477, 12.904], [-8.724, -3.216, 13.145], [-10.176, -8.344, 13.105], [-2.916, -4.132, 12.824], [-13.181, -8.827, 15.124], [-15.348, -10.004, 15.19], [-16.295, -12.453, 14.848], [-16.462, -14.938, 15.186], [-17.355, -8.789, 15.235], [-18.508, -11.041, 14.904], [-18.498, -13.563, 15.202], [-19.346, -15.986, 14.914], [-20.656, -10.026, 15.141], [-20.561, -12.466, 15.347], [-21.597, -14.718, 14.901], [-13.267, -11.298, 15.105], [-23.769, -13.722, 15.08], [-23.754, -16.212, 15.126], [-11.622, -8.492, 16.821], [-13.916, -9.837, 16.915], [-14.822, -12.149, 16.738], [-14.955, -14.704, 16.882], [-15.926, -8.511, 16.87], [-16.905, -10.966, 16.697], [-16.99, -13.381, 16.853], [-17.937, -15.774, 16.804], [-18.958, -9.663, 16.749], [-19.064, -12.127, 16.898], [-20.049, -14.576, 16.738], [-21.322, -11.011, 16.947], [-22.165, -13.367, 16.754], [-22.262, -15.796, 16.85], [-12.956, -8.622, 18.674], [-15.582, -9.834, 18.674], [-16.104, -12.258, 18.674], [-16.626, -14.682, 18.674], [-17.687, -8.622, 18.674], [-18.209, -11.046, 18.674], [-18.731, -13.47, 18.674], [-19.253, -15.894, 18.674], [-20.314, -9.834, 18.674], [-20.836, -12.258, 18.674], [-21.357, -14.682, 18.674], [-13.478, -11.046, 18.674], [-23.462, -13.47, 18.674], [-23.984, -15.894, 18.674], [-11.642, -8.016, 20.693], [-14.269, -9.228, 20.693], [-14.791, -11.652, 20.693], [-15.313, -14.076, 20.693], [-16.374, -8.016, 20.693], [-16.896, -10.44, 20.693], [-17.417, -12.864, 20.693], [-17.939, -15.288, 20.693], [-19.0, -9.228, 20.693], [-19.522, -11.652, 20.693], [-20.044, -14.076, 20.693], [-21.627, -10.44, 20.693], [-22.149, -12.864, 20.693], [-22.671, -15.288, 20.693]]}, "structure_relaxed_by_DFT": {"cell_angstrom": [[-9.463, 0.0, 0.0], [-4.192, -8.483, 0.0], [0.0, 0.0, 26.193]], "elements": ["O", "O", "O", "O", "Ca", "Ca", "C", "C", "C", "C", "O", "O", "Ca", "Ca", "O", "O", "O", "O", "O", "O", "O", "O", "O", "O", "Ca", "Ca", "C", "C", "C", "C", "O", "O", "Ca", "Ca", "O", "O", "O", "O", "O", "O", "O", "O", "O", "O", "Ca", "Ca", "C", "C", "C", "C", "O", "O", "Ca", "Ca", "O", "O", "O", "O", "O", "O", "Fe", "Fe", "Fe", "Fe", "Fe", "Fe", "Fe", "Fe", "Fe", "Fe", "Fe", "Fe", "Fe", "Fe", "Fe", "Fe", "Fe", "Fe", "Fe", "Fe", "Fe", "Fe", "Fe", "Fe", "Fe", "Fe", "Fe", "Fe", "Fe", "Fe", "Fe", "Fe", "Fe", "Fe", "Fe", "Fe", "Fe", "Fe", "Fe", "Fe", "Fe", "Fe", "Fe", "Fe", "Fe", "Fe", "Fe", "Fe", "Fe", "Fe", "Fe", "Fe", "Fe", "Fe", "Fe", "Fe"], "positions_angstrom": [[-9.842, -8.112, 5.501], [-3.015, -3.87, 5.501], [-5.586, -7.35, 5.5], [-8.222, -3.108, 5.5], [-5.049, -3.153, 6.257], [-11.877, -7.395, 6.257], [-7.999, -2.065, 6.18], [-5.363, -6.307, 6.18], [-8.808, -8.376, 6.18], [-11.444, -4.134, 6.18], [-8.759, -1.017, 6.097], [-6.123, -5.259, 6.097], [-1.65, -1.008, 6.256], [-8.478, -5.25, 6.256], [-4.014, -1.039, 6.095], [-10.842, -5.281, 6.095], [-6.969, -2.014, 6.98], [-4.334, -6.256, 6.98], [-8.304, -7.477, 6.979], [-10.939, -3.235, 6.979], [-1.645, -0.264, 8.45], [-8.472, -4.506, 8.45], [-11.208, -7.721, 8.451], [-4.381, -3.479, 8.451], [-7.845, -7.813, 9.227], [-10.48, -3.572, 9.227], [-4.042, -2.511, 9.227], [-10.869, -6.753, 9.227], [-0.628, -0.39, 9.227], [-7.456, -4.632, 9.227], [-4.721, -1.419, 9.227], [-11.548, -5.661, 9.227], [-7.066, -1.451, 9.227], [-4.431, -5.692, 9.227], [-6.777, -5.724, 9.227], [-9.412, -1.483, 9.227], [-9.854, -6.88, 10.009], [-3.033, -2.645, 10.011], [-7.119, -3.67, 10.015], [-4.493, -7.912, 10.019], [-7.121, -0.664, 11.473], [-4.536, -4.935, 11.53], [-7.318, -8.232, 11.456], [-9.758, -4.047, 11.408], [-6.587, -4.065, 12.282], [-13.34, -8.391, 12.252], [-6.931, -7.295, 12.239], [-9.581, -2.987, 12.098], [-6.101, -0.868, 12.224], [-3.454, -5.148, 12.18], [-7.583, -6.193, 12.296], [-10.316, -1.955, 11.936], [-3.154, -1.938, 12.239], [-9.962, -6.199, 12.256], [-5.482, -1.99, 12.171], [-12.322, -6.279, 12.124], [-5.874, -7.475, 12.962], [-8.619, -2.954, 12.972], [-9.876, -8.418, 13.02], [-2.929, -4.186, 12.883], [-13.028, -9.014, 15.388], [-15.58, -10.227, 15.341], [-16.172, -12.655, 14.903], [-16.648, -15.099, 15.264], [-17.697, -9.039, 15.282], [-18.279, -11.446, 15.3], [-18.791, -13.858, 15.301], [-19.34, -16.285, 15.022], [-20.364, -10.248, 15.291], [-20.848, -12.654, 15.415], [-21.442, -15.003, 15.21], [-13.456, -11.458, 14.952], [-23.558, -13.871, 15.386], [-24.022, -16.318, 15.101], [-11.674, -8.384, 17.254], [-14.324, -9.616, 17.287], [-14.851, -12.038, 17.16], [-15.388, -14.465, 17.267], [-16.414, -8.393, 17.23], [-16.954, -10.828, 17.26], [-17.453, -13.245, 17.224], [-18.012, -15.68, 17.232], [-19.052, -9.602, 17.249], [-19.554, -12.032, 17.303], [-20.106, -14.474, 17.252], [-21.691, -10.827, 17.248], [-22.213, -13.247, 17.29], [-22.728, -15.676, 17.228], [-13.012, -9.0, 19.276], [-15.638, -10.212, 19.276], [-16.16, -12.636, 19.276], [-16.682, -15.06, 19.276], [-17.743, -9.0, 19.276], [-18.265, -11.424, 19.276], [-18.787, -13.848, 19.276], [-19.309, -16.272, 19.276], [-20.37, -10.212, 19.276], [-20.892, -12.636, 19.276], [-21.413, -15.06, 19.276], [-13.534, -11.424, 19.276], [-23.518, -13.848, 19.276], [-24.04, -16.272, 19.276], [-11.698, -8.394, 21.294], [-14.325, -9.606, 21.294], [-14.847, -12.03, 21.294], [-15.369, -14.454, 21.294], [-16.43, -8.394, 21.294], [-16.952, -10.818, 21.294], [-17.474, -13.242, 21.294], [-17.995, -15.666, 21.294], [-19.056, -9.606, 21.294], [-19.578, -12.03, 21.294], [-20.1, -14.454, 21.294], [-21.683, -10.818, 21.294], [-22.205, -13.242, 21.294], [-22.727, -15.666, 21.294]]}, "run_times": ["search of a film's placings with PET-MAD (116 atoms): 217 s on 16 vCPUs (AMD EPYC).", "r²SCAN+rVV10 relaxation of a slab (116 atoms): 2,063 s on 60 vCPUs (Intel Xeon).", "r²SCAN+rVV10 relaxation of a slab, 4 runs (56 to 60 atoms): 45 to 592 s each on 16 vCPUs (AMD EPYC, Intel Xeon).", "r²SCAN+rVV10 levels of a slab (116 atoms): 139 s on 60 vCPUs (Intel Xeon)."]}